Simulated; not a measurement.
{"formula": "Ba6PdAs", "space_group": "P-31c", "property": "Bader charges", "method": {"name": "r²SCAN, with Bader's analysis of the density", "program": "our DFT code", "known_error": "In our tests on over 100 crystals, our DFT code's and VASP's mean charges of an element differed by 0.01 e in the median, and by about 0.3 e at most, in perchlorates, where our DFT code's match a calculation with all the electrons."}, "notes": ["A Bader charge is not an oxidation state: in a salt it's usually smaller, and in an alloy it also counts how the atoms share the space.", "Our own script averages the atoms' charges, and gives any maximum of the density on a bond between two like atoms of a non-metal or metalloid to those atoms.", "The remaining notes are on the crystal's structure and ground state.", "r²SCAN can give a metal moments that are too large, or that the real one lacks, and can choose the wrong order."], "caution": "Some of these results are doubtful; see the notes after them.", "structure": {"cell": {"a": 7.941, "c": 15.468}, "sites": [["Ba", "12i", 0.0087, 0.3329, 0.1269], ["Pd", "2c", "1/3", "2/3", 0.25], ["As", "2b", 0, 0, 0]], "relaxed_in": "r²SCAN", "starting_structure": "a calculated one from the Alexandria database"}, "values": {"mean_charges_e": null}, "ground_state": {"method": "r²SCAN", "program": "our DFT code", "energy_above_hull_meV_per_atom": 72, "magnetic_order": "ferromagnetic", "kind_of_order_is_decided_in_this_method": false}, "notes_on_the_results": {"notes": ["A run for this analysis departs from the ground state's: a moment differs by 0.90 μB. So one of the two isn't converged, or they are in different states. For that reason its figures, which follow, don't count as the crystal's values.", "Bader charges, in e, as each element's mean: Ba +0.69, Pd −2.02 and As −1.99.", "The density has maxima away from the nuclei, whose 0.13 electrons per formula unit belong to no atom.", "The atoms' regions have mean volumes, in Å³, of: Ba 52.1, Pd 54.9 and As 50.8.", "The remaining notes are on the crystal's structure and ground state.", "The magnetic order is undecided, since a rougher run with opposed spins, which are slight within the atomic spheres, ended near or below parallel spins and wasn't followed up."]}, "run_times": {"this_property": ["Our DFT code, r²SCAN single point with Bader charges, 2 runs (16 atoms, 150 k-points, spin-polarised): 2.2 to 4.2 min each on 16 vCPUs (Intel Xeon)."]}}